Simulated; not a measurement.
{"formula": "KHF2", "space_group": "I4/mcm", "property": "point defect", "of": {"defect": "Pm on K's site"}, "method": {"name": "r²SCAN supercell at one k-point, searched from several starting structures in PBEsol, corrected for its size, and set against HSE06's band edges, with the 4f electrons of Pm held in the core, as many as Pm³⁺ has", "program": "VASP 6.6.1, with our DFT code for the band edges and the permittivity, and pydefect 0.10.1 for the correction", "known_error": "This sort of defect wasn't checked systematically, but donors' levels deeper than 0.1 eV were 0.4 eV from measured ones on average, and anion vacancies' 0.6 eV; any level at which the 4f shell of Pm gains or loses an electron is missing, and so is any charge that needs one; formation energies were 0.5 eV off for Schottky and Frenkel pairs, nearly all in halides, and a like calculation of neutral oxygen vacancies was 0.8 eV off."}, "notes": ["Charges from +2 to −2 were calculated, in a supercell of 64 atoms whose images lie 10.4 Å apart. There, at one mean-value k-point, away from Γ, VASP relaxed 22 defect structures with PBEsol, and then, with r²SCAN, the best at each charge that the defect held. A relaxation stops, often at its first step in the second functional, once it is predicted to gain under 4 meV more in the first or 8 meV in the second, and that gain is counted. One that runs out of steps may have up to 50 meV left. The size correction (after Kumagai and Oba) uses a static permittivity of 4.5 to 6.9 by axis.", "The 4f electrons of Pm are held in the core, so any band edge, level or trapping that they would bring is left out.", "The remaining notes are on the crystal's structure and ground state.", "The gap of a halide in r²SCAN is typically 25 to 35% too narrow, by our tests."], "caution": "Some of these results are doubtful; see the notes after them.", "values": {"host_band_gap_eV": 9.4, "stable_charges": [2, 0], "transition_levels": [{"charges": "+2/0", "above_valence_band_eV": 7.29, "below_conduction_band_eV": 2.11}], "formation_energy_with_fermi_level_at_valence_band_top_eV": {"+2": -7.93, "+1": 0.09, "0": 6.65, "-1": 16.32}, "formation_energy_with_fermi_level_in_mid_gap_eV": 1.47, "growth_for_these_energies": {"favours_the_defect": "most", "chemical_potentials_from_elements_at_0_K_eV": {"Pm": -9.45, "K": -3.37}, "in_equilibrium_with": ["H₂ gas at 1000 K and 1 bar", "solid KPmF₄ (structure by analogy)"]}}, "structure": {"cell": {"a": 5.615, "c": 6.731}, "sites": [["K", "4a", 0, 0, 0.25], ["H", "4d", 0, 0.5, 0], ["F", "8h", 0.1434, 0.6434, 0]], "relaxed_in": "r²SCAN", "starting_structure": "a measured one from the Crystallography Open Database"}, "ground_state": {"method": "r²SCAN", "program": "our DFT code", "energy_above_hull_meV_per_atom": 0, "magnetic_order": "none"}, "notes_on_the_results": {"notes": ["Aligned by the mean electrostatic potential, HSE06's valence-band top lies 1.09 eV below r²SCAN's, and its conduction-band bottom 0.31 eV above r²SCAN's, whose gap is 7.99 eV with the supercell's settings. Unless it is said below, a deep level stays put while those edges move, so its depth changes by that edge's shift.", "The level (+2/0) takes more than one electron at once (negative U), and there the charge +1 lies 0.73 eV higher. No negative state was found to be stable in the gap (though the crossing (0/−1) lies only 0.27 eV inside the conduction band).", "At a charge of +2, it has 8 F at 2.35 to 2.40 Å and 8 H at 3.16 to 3.20 Å, where K had 8 F at 2.74 Å and 8 H at 3.27 Å. At a charge of 0, it has 8 F at 2.15 to 2.42 Å and 7 H at 3.13 to 3.26 Å, where K had 8 F at 2.74 Å and 8 H at 3.27 Å (of which 1 H is now 4.26 Å away), and one H atom has moved 1.7 Å off its site.", "Where this defect's charge is −1 or −2, an atom has left its site, or a carrier lies some way off, so the defect has no clear centre. The size correction's point charge is then put at whichever of several places, among the defect's parts, makes the correction largest. One point charge describes so extended a defect only roughly, so those energies and their levels are less sure.", "With the Fermi level at the valence-band top, the formation energy is 26.67 eV at a charge of −2. By these runs that charge is never stable, and in a larger cell the defect may not keep it.", "F₂ and H₂ are taken as no richer than at 1000 K and 1 bar, and all else is at 0 K. With the Fermi level less than 3.96 eV above the valence-band top its energy is below zero, so it would form until it had pushed the Fermi level back.", "The size correction reaches 1.7 eV, so the energy at a charge of +2 is less sure. Only the nearest neighbours are listed, so longer bonds may be left out. HSE06 often makes so wide a gap too narrow, by a few tenths of an eV or, in the widest, by over 2 eV, so levels may lie further from one edge or both than is given, and one just inside the true gap may be missed. The edges' error also passes into the formation energies of charged states, and of those with a shallow or localised carrier.", "Any figure here that rests on the energy at a charge of −2 may be only rough. The size correction takes the defect for one point charge, which fits at least one of its states there poorly."]}, "run_times": {"this_property": ["Our DFT code, r²SCAN single point (8 atoms, 5×5×5 k-mesh): 5 s on 4 vCPUs (AMD EPYC).", "Our DFT code, HSE06 single point with band energies, 2 runs (8 atoms, 75 k-points): 11 s (bands at 1 k-point) and 13 s (bands at 2 k-points) on 16 vCPUs (AMD EPYC).", "Our DFT code, r²SCAN single point with band energies (8 atoms, 6×6×6 k-mesh, bands at 4 k-points): 6 s on 4 vCPUs (AMD EPYC).", "Our DFT code, r²SCAN DFPT Γ-point phonons, permittivity and Born charges with their ground state (8 atoms, 5×5×5 k-mesh, further k-points of its own for the field's response): 14 s on 16 vCPUs (AMD EPYC).", "pydefect, finite-size charge corrections, 21 runs: 2 to 3 s each on 4 vCPUs, summing to 53 s.", "Its runs, timed or not, include those on the perfect crystal, and any on an element, but not those behind its hull of competing phases."]}}